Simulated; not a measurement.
{"formula": "Ba2IrGa6", "space_group": "P-3m1", "property": "orbital make-up of the electronic states", "method": {"name": "r²SCAN, with Löwdin's projections of the states", "program": "our DFT code", "known_error": "In our tests on 61 crystals, our DFT code and VASP agreed within 0.05 eV on a centre and 1 point on a share nine times in ten, but another choice of orbitals often changes a share by 10 to 60% of itself, and typically moves a centre by 0.1 eV, or by 0.3 for an early metal's d and 0.7 for a metal's p."}, "notes": ["Our DFT code projects the states on free atoms' orbitals, made orthogonal by Löwdin's method, and our own script averages over energy, so counts and shares are approximate.", "A shell's centre is the mean energy of the middle 80% of its filled states, over all its element's atoms, and its marks are the means around their 10% and 90% points. Its count includes its share of the bonds, so a formally empty shell has one too.", "Energies are from the Fermi level, and states are counted down to −12 eV, or −17 for Ba 5p, Ga 4s and Ga 4p. A shell may have gaps between its marks, so its centre is a mean and needn't be a level. Weight in a distant band can pull a mark far out, and the centre too.", "Densities of states are of both spins, and are converged to about 5%, except beside narrow peaks and in dips. Those at the Fermi level are averaged over about 0.1 eV, so beside a steep edge they take in its tail.", "The rest of the states lies in shells that aren't named, such as most elements' outer s, or in no orbital, as between the atoms. Most metals' empty p shells aren't projected on, so their neighbours' counts and shares take in part of that weight.", "The empty d shell of Ba is projected on for the shares, and not for the counts.", "The d shell of Ba is wide enough to take in part of the neighbours' states, so its weight at the Fermi level can be too high.", "These states are calculated without spin–orbit coupling, which would split Ba 5p and Ir 5d."], "structure": {"cell": {"a": 6.644, "c": 5.616}, "sites": [["Ba", "2d", "1/3", "2/3", 0.1952], ["Ir", "1a", 0, 0, 0], ["Ga", "6i", 0.1517, 0.8483, 0.6803]], "relaxed_in": "r²SCAN", "starting_structure": "a calculated one from the Alexandria database"}, "values": {"filled_shells": {"Ba 5p": {"electrons_per_atom": 5.9, "centre_eV": -13.59, "lower_mark_eV": -13.8, "upper_mark_eV": -12.6}, "Ir 5d": {"electrons_per_atom": 8.1, "centre_eV": -2.87, "lower_mark_eV": -5.0, "upper_mark_eV": -1.3}, "Ga 4s": {"electrons_per_atom": 1.3, "centre_eV": -5.83, "lower_mark_eV": -9.1, "upper_mark_eV": -2.3}, "Ga 4p": {"electrons_per_atom": 2.2, "centre_eV": -2.78, "lower_mark_eV": -8.6, "upper_mark_eV": -0.5}}, "states_at_the_fermi_level_per_eV_per_atom": 0.39, "mean_states_per_eV_per_atom_in_ranges_from_the_fermi_level": {"−1.5 to 0 eV": 0.49, "−0.3 to 0 eV": 0.37, "0 to 0.3 eV": 0.54, "0 to 1.5 eV": 0.45}, "shares_at_the_fermi_level_percent": {"Ga 4p": 56, "Ba 5d": 20, "Ir 5d": 14, "Ga 4s": 6, "the rest": 4}, "states_at_the_fermi_level_per_eV_per_atom_of_its_element": {"Ba 5d": 0.34, "Ir 5d": 0.49, "Ga 4s": 0.036, "Ga 4p": 0.32}}, "ground_state": {"method": "r²SCAN", "program": "our DFT code", "energy_above_hull_meV_per_atom": 110, "magnetic_order": "none"}, "notes_on_the_results": {"notes": ["Within 1.5 eV of the Fermi level the density of states, per eV and atom and averaged over about 0.1 eV, is highest (0.69) at −0.80 eV. Within 1.5 eV of the Fermi level it is lowest (0.26) at +1.30 eV."]}, "run_times": {"this_property": ["Our DFT code, r²SCAN single point with density of states, 2 runs (9 atoms, 252 k-points, 12×12×12 k-mesh for the density of states): 13 to 22 s each on 16 vCPUs.", "Of these, the runs added for the analysis of the shells (methods run: r²SCAN) used 3.5 vCPU-minutes.", "Of these, the runs added for the analysis of the Fermi level (methods run: r²SCAN) used 5.9 vCPU-minutes.", "A calculation may also rest on runs that weren't added for it."]}}